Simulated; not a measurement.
{"formula": "GaSF", "space_group": "Pnnm", "property": "refractive index and optical absorption", "method": {"name": "r²SCAN+rVV10 by independent particles, moved to HSE06's gap, without excitons, local fields, phonons or spin–orbit coupling", "program": "dft", "known_error": "In our tests on 54 crystals with direct gaps over 1.2 eV, it missed the refractive index measured below the gap by 3% on average, while Abbe numbers were about a quarter too high, and absorption near the edge was often only half the measured."}, "notes": ["Local fields would lower the index and the absorption most for light polarised perpendicular to its layers. In our tests on four layered semiconductors, that index less the one within the layers was 0.2 to 0.6 too high, so a large birefringence may be half the real one, and a small one many times too small or of the wrong sign.", "The remaining notes are on the crystal's structure and ground state.", "The gap in r²SCAN+rVV10 is typically 20 to 30% too narrow, by our tests."], "structure": {"cell": {"a": 5.006, "b": 11.326, "c": 3.642}, "sites": [["Ga", "4g", 0.049, 0.1691, 0], ["S", "4g", 0.179, 0.6518, 0], ["F", "4g", 0.2158, 0.935, 0]], "relaxed_in": "r²SCAN+rVV10", "starting_structure": "a calculated one from the Open Quantum Materials Database"}, "values": {"refractive_index_at_long_wavelengths": 2.04, "electronic_permittivity": 4.18, "refractive_index_at_589_nm": 2.1, "refractive_index_at_589_nm_by_polarisation": {"along a": 2.09, "along b": 1.98, "along c": 2.22}, "birefringence_at_long_wavelengths": 0.21, "birefringence_at_589_nm": 0.237, "abbe_number": 26, "onset_of_direct_absorption_at_1_per_μm_eV": 4.54, "onset_above_band_gap_eV": 0.12, "onset_of_direct_absorption_at_10_per_μm_eV": 5.2, "direct_absorption_at_589_nm_per_μm": 0, "efficiency_of_an_ideal_solar_cell_0.5_μm_thick_by_direct_absorption_percent": 0.0}, "ground_state": {"method": "r²SCAN+rVV10", "program": "dft", "energy_above_hull_meV_per_atom": 106, "magnetic_order": "none"}, "notes_on_the_results": {"notes": ["Every transition is moved up by 0.82 eV, which makes the least direct gap 4.42 eV, as in HSE06. That is also its band gap.", "The transition across r²SCAN+rVV10's least direct gap, at Γ, is allowed: its Kane energy 2|p|²/m is 2.05 eV, as a mean over polarisations (0.00 along a, 6.2 along b and 0.00 along c).", "Some polarisation reaches 1 per μm at 4.44 eV, and at 4.99 eV all of them do, a spread of 0.55 eV. By axis, it is first reached at 4.99 eV along a, 4.44 eV along b and 4.79 eV along c.", "Up to 11 eV, the mean ε₂, smoothed by 0.1 eV, has peaks of 8.8 at 6.6 eV and 7.9 at 8.2 eV.", "The onsets share the error of HSE06's gap. In our tests on crystals other than halides to which it gave 4 to 6 eV, HSE06 missed 14 measured band gaps by 0.4 eV on average, nearly always too narrow, and 28 edges of absorption by as much, either way."]}, "run_times": {"this_property": ["HSE06 single point with band energies (12 atoms, 30 k-points, bands at 4 k-points): 16 s on 16 vCPUs (Intel Xeon).", "r²SCAN+rVV10 single point with independent-particle optics (12 atoms, 80 k-points, 40-point k-mesh for the optics, 94 bands, k·p interpolation between the k-points): 47 s on 4 vCPUs (Intel Xeon).", "r²SCAN+rVV10 single point with independent-particle optics (12 atoms, 80 k-points, 1 k-point for the optics, 24 empty bands): 23 s on 4 vCPUs (Intel Xeon).", "Together these used 8.9 vCPU-minutes."]}}